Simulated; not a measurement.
{"material": "amorphous Zr₀.₆Ta₀.₄O₂.₂ on Si", "family": "amorphous insulators on silicon, germanium and other cubic channels", "design": {"channel": "Si", "host": "Zr", "guest": "Ta", "share": 0.4, "nitrogen": 0}, "what": "one periodic stack of amorphous Zr₀.₆Ta₀.₄O₂.₂ and Si(001), with two interfaces", "formula": "Ta14Zr21O93Si88", "method": "A stack is periodic, with two abrupt interfaces on Si(001), and has no native oxide, interlayer, hydrogen or fixed charge. The insulator has just enough extra anions to take the electrons of the faces' cut bonds. The insulator was melted and quenched between the faces by the learned potential PET-MAD, with every mass set to 25 u, under restraints that keep the channel whole, its back bonds free of anions, the anions apart and the film unpolarised. Then r²SCAN relaxed it for up to about eight steps at one k-point, with the channel's inner planes held, and lined up the two sides by the potentials at their atoms. The insulator's edges are medians over 6 cells of the glass alone, which PET-MAD quenched and r²SCAN relaxed. They are from PBE0 with 1/ε∞ of exact exchange, in one snapshot of PET-MAD's zero-point and 300 K vibrations. The channel's edges are HSE06's at r²SCAN's lattice, with the valence edge raised as spin–orbit coupling raises r²SCAN's. The code is our DFT code, but for the channel's lattice and spin–orbit shift and the glass's ε∞, which are VASP's.", "check_against_measurements": {"summary": "This method failed its check, against internal photoemission from one group on 12 channels and photoemission from seven groups on silicon. Between channels, a change in the insulator's conduction edge over the channel's valence edge was 0.68 eV off (root mean square), where 0.5 was allowed and predicting no change gives 0.70. A change of insulator was 0.69 eV off for electrons, against 0.64, and 0.87 for holes, against 0.92. Without silica, both were about twice as far off as predicting no change. Against internal photoemission, the conduction edges of insulators other than silica lay 0.5 eV too low on silicon, on average, and 0.5 eV too high on germanium. Barriers for holes were 0.7 eV too high on average, and Al₂O₃'s and HfO₂'s on silicon 0.9 to 2.3 eV too high. Nine of the alloy channels weren't compared, SiGe among them. The channel's gap, which the barrier for electrons subtracts, is unchecked, as are the density, the permittivity and the bonds.", "properties": {}}, "caveats": ["The potential feels no long-range field, and it sets where the ions near the interface end up, and so the interface's dipole. Melting eight pairs again in r²SCAN moved their mean barriers by up to 0.7 eV, and the standard errors leave that out.", "A stack has a gap if r²SCAN gives it over 0.3 eV at its one k-point. The others are averaged in, and the mean is unsound if they are the majority.", "By our own rule, a cell is partly crystallised if its cations' strongest Bragg peak is over half a perfect crystal's. Glassy ones have 0.15 to 0.4 of it, and some lie between.", "The hybrid's gaps of these glasses can miss those of real films by about 2 eV either way. Silica's is 9.9 eV against a measured 8.9 (Afanas'ev and Stesmans, 2000)."], "why_null": "On silicon, melts by this potential put the conduction edges of Al₂O₃, AlN and ZrO₂ 0.9 to 1.7 eV below those from internal photoemission, so such melts' barriers are left null where the cations are mostly Al or mostly Zr.", "against_photoemission": "This very pair wasn't compared. In the check's ZrO₂ on Si, the insulator's conduction edge over the channel's valence edge is 0.57 eV below the median of 3 series of measurements (whose values span 1.0 eV), and the barrier for holes is 0.30 eV above the median of 3 series of measurements (whose values span 0.6 eV). This design may miss by another amount.", "this_stack": {"electron_barrier_ev": null, "hole_barrier_ev": null, "r2scan_gap_at_one_k_point_ev": 0.047}, "mean_of_all_stacks": {"electron_barrier_ev": null, "hole_barrier_ev": null, "percent_with_a_gap": 90.0}, "partly_crystallised": false, "strongest_bragg_peak_of_the_cations": 0.237, "mean_atom_of_the_channel_faces": {"bonds_to_insulator_anions": 2.062, "bonds_to_insulator_cations": 0.0, "bonds_along_the_face": 0.0, "share_with_under_four_bonds": 0.0}, "largest_force_left_ev_angstrom": 0.054, "quench_ps": 14.1, "structure_from_learned_potential": {"lattice_angstrom": [[10.88, 0.0, 0.0], [0.0, 10.88, 0.0], [0.0, 0.0, 31.457]], "sites_fractional": [["Si", 0.947, 0.9938, 0.4461], ["Si", 0.2818, 0.2541, 0.4346], ["Si", 0.0188, 0.5189, 0.4331], ["Si", 0.229, 0.7187, 0.4346], ["Si", 0.5249, 0.0265, 0.4258], ["Si", 0.7169, 0.2356, 0.4351], ["Si", 0.4823, 0.4648, 0.4366], ["Si", 0.7669, 0.7465, 0.4294], ["Si", 0.1287, 0.3664, 0.3951], ["Si", 0.3849, 0.1333, 0.3841], ["Si", 0.1389, 0.8696, 0.3913], ["Si", 0.3773, 0.6144, 0.3946], ["Si", 0.6216, 0.3735, 0.3893], ["Si", 0.8686, 0.1291, 0.3944], ["Si", 0.6256, 0.8676, 0.3897], ["Si", 0.8823, 0.6185, 0.3863], ["Si", 0.0006, 0.2485, 0.3495], ["Si", 0.2532, 0.0015, 0.3461], ["Si", 0.0015, 0.7555, 0.346], ["Si", 0.2487, 0.4955, 0.3486], ["Si", 0.5043, 0.2565, 0.3425], ["Si", 0.751, 0.9989, 0.3473], ["Si", 0.4954, 0.7444, 0.3481], ["Si", 0.7487, 0.4981, 0.3459], ["Si", 0.125, 0.125, 0.3026], ["Si", 0.375, 0.375, 0.3026], ["Si", 0.125, 0.625, 0.3026], ["Si", 0.375, 0.875, 0.3026], ["Si", 0.625, 0.125, 0.3026], ["Si", 0.875, 0.375, 0.3026], ["Si", 0.625, 0.625, 0.3026], ["Si", 0.875, 0.875, 0.3026], ["Si", 0.0, 0.0, 0.2594], ["Si", 0.25, 0.25, 0.2594], ["Si", 0.0, 0.5, 0.2594], ["Si", 0.25, 0.75, 0.2594], ["Si", 0.5, 0.0, 0.2594], ["Si", 0.75, 0.25, 0.2594], ["Si", 0.5, 0.5, 0.2594], ["Si", 0.75, 0.75, 0.2594], ["Si", 0.125, 0.375, 0.2162], ["Si", 0.375, 0.125, 0.2162], ["Si", 0.125, 0.875, 0.2162], ["Si", 0.375, 0.625, 0.2162], ["Si", 0.625, 0.375, 0.2162], ["Si", 0.875, 0.125, 0.2162], ["Si", 0.625, 0.875, 0.2162], ["Si", 0.875, 0.625, 0.2162], ["Si", 0.0, 0.25, 0.1729], ["Si", 0.25, 0.0, 0.1729], ["Si", 0.0, 0.75, 0.1729], ["Si", 0.25, 0.5, 0.1729], ["Si", 0.5, 0.25, 0.1729], ["Si", 0.75, 0.0, 0.1729], ["Si", 0.5, 0.75, 0.1729], ["Si", 0.75, 0.5, 0.1729], ["Si", 0.125, 0.125, 0.1297], ["Si", 0.375, 0.375, 0.1297], ["Si", 0.125, 0.625, 0.1297], ["Si", 0.375, 0.875, 0.1297], ["Si", 0.625, 0.125, 0.1297], ["Si", 0.875, 0.375, 0.1297], ["Si", 0.625, 0.625, 0.1297], ["Si", 0.875, 0.875, 0.1297], ["Si", 0.9972, 0.0046, 0.0858], ["Si", 0.2476, 0.2531, 0.0855], ["Si", 0.0001, 0.5005, 0.0869], ["Si", 0.2474, 0.7529, 0.088], ["Si", 0.5034, 0.9965, 0.0856], ["Si", 0.7463, 0.2559, 0.0866], ["Si", 0.4961, 0.5032, 0.0856], ["Si", 0.7463, 0.7537, 0.0852], ["Si", 0.1267, 0.3829, 0.0413], ["Si", 0.3756, 0.1256, 0.0452], ["Si", 0.1251, 0.8781, 0.0449], ["Si", 0.369, 0.6311, 0.0438], ["Si", 0.6197, 0.3793, 0.0421], ["Si", 0.8751, 0.136, 0.0432], ["Si", 0.6276, 0.8755, 0.0375], ["Si", 0.8723, 0.625, 0.0451], ["Si", 0.9774, 0.2848, 0.9998], ["Si", 0.2714, 0.9826, 0.0031], ["Si", 0.0106, 0.7384, 0.0041], ["Si", 0.2227, 0.5361, 0.9985], ["Si", 0.5106, 0.2333, 0.001], ["Si", 0.7301, 0.0389, 0.9997], ["Si", 0.473, 0.7663, 0.9976], ["Si", 0.7652, 0.4867, 0.0006], ["O", 0.6164, 0.205, 0.8892], ["Zr", 0.4198, 0.9738, 0.8282], ["O", 0.7094, 0.88, 0.6545], ["Zr", 0.4426, 0.2229, 0.8971], ["O", 0.7445, 0.5461, 0.8539], ["Ta", 0.2831, 0.5078, 0.707], ["Ta", 0.1833, 0.7883, 0.7113], ["O", 0.7178, 0.8154, 0.7452], ["O", 0.761, 0.4536, 0.7354], ["O", 0.2671, 0.9396, 0.7015], ["Zr", 0.9977, 0.4751, 0.744], ["O", 0.0192, 0.932, 0.8954], ["O", 0.5223, 0.9563, 0.7043], ["O", 0.4507, 0.8646, 0.6289], ["O", 0.3083, 0.6776, 0.6919], ["Ta", 0.4076, 0.0294, 0.6613], ["Ta", 0.7741, 0.3435, 0.6903], ["O", 0.4477, 0.447, 0.6997], ["O", 0.8868, 0.5583, 0.789], ["O", 0.7916, 0.973, 0.8656], ["O", 0.2742, 0.5148, 0.5402], ["O", 0.9406, 0.8083, 0.9661], ["O", 0.9364, 0.491, 0.476], ["Zr", 0.6175, 0.8063, 0.6015], ["O", 0.0086, 0.6022, 0.6013], ["O", 0.2822, 0.007, 0.6199], ["O", 0.9293, 0.2874, 0.7263], ["O", 0.1025, 0.0432, 0.7713], ["O", 0.5673, 0.6776, 0.6635], ["O", 0.5132, 0.4853, 0.5809], ["Zr", 0.9564, 0.1011, 0.7384], ["O", 0.3926, 0.3115, 0.8442], ["O", 0.1119, 0.6353, 0.9882], ["Ta", 0.8531, 0.8879, 0.9185], ["Ta", 0.8429, 0.5474, 0.6164], ["O", 0.2609, 0.7913, 0.4788], ["O", 0.3655, 0.0358, 0.7723], ["O", 0.8368, 0.068, 0.7878], ["O", 0.7255, 0.6603, 0.5965], ["O", 0.0358, 0.2601, 0.9516], ["O", 0.9255, 0.008, 0.4973], ["Zr", 0.4425, 0.5723, 0.5345], ["Zr", 0.4277, 0.6323, 0.8081], ["O", 0.7262, 0.3065, 0.81], ["Ta", 0.0185, 0.3199, 0.8954], ["O", 0.6177, 0.1334, 0.9879], ["O", 0.0082, 0.8433, 0.7282], ["O", 0.8527, 0.2092, 0.649], ["Zr", 0.0917, 0.8561, 0.8074], ["O", 0.2827, 0.5061, 0.9518], ["Ta", 0.9066, 0.8329, 0.6754], ["O", 0.3791, 0.3622, 0.4528], ["O", 0.4807, 0.7261, 0.7505], ["O", 0.8976, 0.2265, 0.8711], ["O", 0.4898, 0.6884, 0.9526], ["O", 0.0907, 0.9536, 0.436], ["O", 0.5495, 0.5154, 0.4826], ["O", 0.3761, 0.8801, 0.9894], ["O", 0.3514, 0.1666, 0.6923], ["Zr", 0.7369, 0.1518, 0.8477], ["O", 0.6252, 0.1206, 0.449], ["O", 0.3813, 0.0537, 0.8871], ["O", 0.2213, 0.7157, 0.595], ["Zr", 0.351, 0.6242, 0.9092], ["O", 0.8507, 0.7182, 0.8934], ["O", 0.122, 0.6194, 0.4481], ["O", 0.3124, 0.5001, 0.6387], ["Zr", 0.7169, 0.0779, 0.6602], ["O", 0.7516, 0.6931, 0.4806], ["Zr", 0.9409, 0.6289, 0.8485], ["O", 0.4475, 0.7999, 0.8323], ["Zr", 0.8269, 0.8557, 0.514], ["Ta", 0.2494, 0.1156, 0.7401], ["O", 0.0787, 0.7882, 0.6564], ["O", 0.5493, 0.0957, 0.6335], ["O", 0.8673, 0.3817, 0.9876], ["O", 0.0869, 0.4243, 0.7947], ["O", 0.4611, 0.7395, 0.5622], ["O", 0.1538, 0.3869, 0.6994], ["Zr", 0.5104, 0.5122, 0.6448], ["Zr", 0.1846, 0.5137, 0.5941], ["O", 0.9263, 0.8958, 0.6174], ["O", 0.4317, 0.9692, 0.4605], ["O", 0.8611, 0.8626, 0.4448], ["O", 0.2233, 0.9464, 0.8404], ["O", 0.852, 0.9994, 0.6993], ["O", 0.242, 0.1565, 0.4718], ["Ta", 0.3236, 0.8678, 0.5837], ["O", 0.7437, 0.3206, 0.4778], ["O", 0.9489, 0.7594, 0.5433], ["O", 0.3738, 0.9696, 0.5405], ["O", 0.6041, 0.0193, 0.8188], ["O", 0.1495, 0.9071, 0.5605], ["O", 0.2125, 0.0354, 0.9595], ["O", 0.6969, 0.8979, 0.5547], ["O", 0.3142, 0.5059, 0.7683], ["Zr", 0.7595, 0.9101, 0.8014], ["O", 0.2603, 0.776, 0.9145], ["O", 0.1008, 0.7072, 0.843], ["O", 0.0996, 0.1359, 0.6951], ["O", 0.1139, 0.347, 0.6071], ["O", 0.4419, 0.2776, 0.9575], ["O", 0.7132, 0.5452, 0.957], ["O", 0.5095, 0.6069, 0.8748], ["Ta", 0.5789, 0.7947, 0.7108], ["O", 0.9042, 0.8061, 0.8128], ["Zr", 0.6648, 0.6542, 0.91], ["Zr", 0.2735, 0.9776, 0.4879], ["Ta", 0.7244, 0.4723, 0.8002], ["O", 0.9216, 0.4373, 0.6634], ["O", 0.8085, 0.0191, 0.9561], ["Ta", 0.0522, 0.7947, 0.5906], ["O", 0.1098, 0.6037, 0.7226], ["O", 0.8534, 0.6728, 0.6675], ["O", 0.9831, 0.4825, 0.8895], ["O", 0.2954, 0.5418, 0.848], ["O", 0.8189, 0.4668, 0.5623], ["O", 0.6756, 0.2073, 0.7037], ["O", 0.255, 0.2602, 0.772], ["Ta", 0.2534, 0.388, 0.8164], ["Zr", 0.7743, 0.4859, 0.5009], ["O", 0.1644, 0.3028, 0.8655], ["Zr", 0.0432, 0.2834, 0.6594], ["Zr", 0.198, 0.9406, 0.9046], ["O", 0.566, 0.5242, 0.7918], ["O", 0.6936, 0.4416, 0.6463], ["O", 0.6838, 0.8267, 0.9274], ["O", 0.2203, 0.7836, 0.7697]]}, "structure_after_r2scan": {"lattice_angstrom": [[10.88, 0.0, 0.0], [0.0, 10.88, 0.0], [0.0, 0.0, 31.457]], "sites_fractional": [["Si", 0.9425, 0.9909, 0.4456], ["Si", 0.2814, 0.2546, 0.4324], ["Si", 0.0169, 0.5191, 0.4312], ["Si", 0.2268, 0.7182, 0.4327], ["Si", 0.5258, 0.0261, 0.4249], ["Si", 0.7178, 0.2353, 0.4335], ["Si", 0.4814, 0.4649, 0.4358], ["Si", 0.7681, 0.7456, 0.4281], ["Si", 0.1278, 0.3663, 0.3943], ["Si", 0.3853, 0.1319, 0.3833], ["Si", 0.1372, 0.8708, 0.3905], ["Si", 0.3772, 0.6145, 0.3935], ["Si", 0.6215, 0.3738, 0.3884], ["Si", 0.8689, 0.1279, 0.3935], ["Si", 0.6259, 0.8667, 0.3894], ["Si", 0.882, 0.6177, 0.3847], ["Si", 0.0005, 0.248, 0.3486], ["Si", 0.2522, 0.0015, 0.3455], ["Si", 0.0015, 0.7567, 0.3454], ["Si", 0.2479, 0.4951, 0.3478], ["Si", 0.5041, 0.2559, 0.3418], ["Si", 0.7507, 0.9984, 0.3468], ["Si", 0.4959, 0.7447, 0.3473], ["Si", 0.7481, 0.4976, 0.345], ["Si", 0.125, 0.125, 0.3026], ["Si", 0.375, 0.375, 0.3026], ["Si", 0.125, 0.625, 0.3026], ["Si", 0.375, 0.875, 0.3026], ["Si", 0.625, 0.125, 0.3026], ["Si", 0.875, 0.375, 0.3026], ["Si", 0.625, 0.625, 0.3026], ["Si", 0.875, 0.875, 0.3026], ["Si", 0.0, 0.0, 0.2594], ["Si", 0.25, 0.25, 0.2594], ["Si", 0.0, 0.5, 0.2594], ["Si", 0.25, 0.75, 0.2594], ["Si", 0.5, 0.0, 0.2594], ["Si", 0.75, 0.25, 0.2594], ["Si", 0.5, 0.5, 0.2594], ["Si", 0.75, 0.75, 0.2594], ["Si", 0.125, 0.375, 0.2162], ["Si", 0.375, 0.125, 0.2162], ["Si", 0.125, 0.875, 0.2162], ["Si", 0.375, 0.625, 0.2162], ["Si", 0.625, 0.375, 0.2162], ["Si", 0.875, 0.125, 0.2162], ["Si", 0.625, 0.875, 0.2162], ["Si", 0.875, 0.625, 0.2162], ["Si", 0.0, 0.25, 0.1729], ["Si", 0.25, 0.0, 0.1729], ["Si", 0.0, 0.75, 0.1729], ["Si", 0.25, 0.5, 0.1729], ["Si", 0.5, 0.25, 0.1729], ["Si", 0.75, 0.0, 0.1729], ["Si", 0.5, 0.75, 0.1729], ["Si", 0.75, 0.5, 0.1729], ["Si", 0.125, 0.125, 0.1297], ["Si", 0.375, 0.375, 0.1297], ["Si", 0.125, 0.625, 0.1297], ["Si", 0.375, 0.875, 0.1297], ["Si", 0.625, 0.125, 0.1297], ["Si", 0.875, 0.375, 0.1297], ["Si", 0.625, 0.625, 0.1297], ["Si", 0.875, 0.875, 0.1297], ["Si", 0.9992, 0.0018, 0.0858], ["Si", 0.2502, 0.2505, 0.0856], ["Si", 0.0003, 0.5002, 0.0867], ["Si", 0.2496, 0.7504, 0.088], ["Si", 0.5046, 0.9947, 0.0853], ["Si", 0.7489, 0.2519, 0.0863], ["Si", 0.4982, 0.5008, 0.0854], ["Si", 0.7476, 0.7518, 0.0847], ["Si", 0.1278, 0.3794, 0.0419], ["Si", 0.3778, 0.1234, 0.0443], ["Si", 0.1265, 0.8744, 0.0449], ["Si", 0.3708, 0.6281, 0.0434], ["Si", 0.6218, 0.3748, 0.0419], ["Si", 0.8762, 0.1295, 0.0422], ["Si", 0.6274, 0.8719, 0.0366], ["Si", 0.8731, 0.624, 0.0436], ["Si", 0.9791, 0.2803, 0.001], ["Si", 0.2725, 0.9787, 0.0035], ["Si", 0.0158, 0.7343, 0.0032], ["Si", 0.224, 0.5311, 0.9995], ["Si", 0.5171, 0.227, 0.0004], ["Si", 0.7334, 0.031, 0.9979], ["Si", 0.4715, 0.7633, 0.9965], ["Si", 0.7678, 0.4801, 0.0009], ["O", 0.6149, 0.1828, 0.8844], ["Zr", 0.4179, 0.9507, 0.8301], ["O", 0.6895, 0.8649, 0.6546], ["Zr", 0.4443, 0.2031, 0.8979], ["O", 0.7391, 0.5411, 0.8498], ["Ta", 0.2774, 0.5026, 0.7083], ["Ta", 0.1633, 0.7812, 0.7153], ["O", 0.7409, 0.8064, 0.7343], ["O", 0.7426, 0.4322, 0.7345], ["O", 0.2507, 0.9278, 0.7032], ["Zr", 0.9955, 0.4553, 0.743], ["O", 0.0256, 0.9095, 0.8873], ["O", 0.4969, 0.9162, 0.7069], ["O", 0.4287, 0.8438, 0.629], ["O", 0.3019, 0.6762, 0.7013], ["Ta", 0.4045, 0.0086, 0.6629], ["Ta", 0.7698, 0.3267, 0.6876], ["O", 0.4372, 0.4375, 0.7006], ["O", 0.881, 0.5366, 0.7867], ["O", 0.7975, 0.9501, 0.863], ["O", 0.2618, 0.5126, 0.5401], ["O", 0.9546, 0.805, 0.9632], ["O", 0.9326, 0.491, 0.4732], ["Zr", 0.5984, 0.7937, 0.6001], ["O", 0.0003, 0.5897, 0.6008], ["O", 0.2766, 0.0042, 0.6217], ["O", 0.9206, 0.268, 0.7239], ["O", 0.101, 0.0367, 0.7747], ["O", 0.5564, 0.6588, 0.6627], ["O", 0.4942, 0.4721, 0.5806], ["Zr", 0.9576, 0.076, 0.7369], ["O", 0.3843, 0.2874, 0.8457], ["O", 0.1148, 0.6298, 0.9872], ["Ta", 0.8546, 0.87, 0.9163], ["Ta", 0.8267, 0.5405, 0.6154], ["O", 0.2615, 0.7905, 0.4763], ["O", 0.3631, 0.0214, 0.7753], ["O", 0.8334, 0.0446, 0.7862], ["O", 0.7033, 0.6502, 0.5921], ["O", 0.0383, 0.2485, 0.9534], ["O", 0.9145, 0.0081, 0.4961], ["Zr", 0.4308, 0.566, 0.5343], ["Zr", 0.4322, 0.6035, 0.8101], ["O", 0.7434, 0.2851, 0.8106], ["Ta", 0.0133, 0.296, 0.8963], ["O", 0.6232, 0.1278, 0.9852], ["O", 0.9888, 0.865, 0.7286], ["O", 0.8596, 0.2012, 0.6418], ["Zr", 0.0754, 0.8537, 0.8189], ["O", 0.2841, 0.4963, 0.953], ["Ta", 0.8764, 0.8237, 0.6801], ["O", 0.3783, 0.3616, 0.4509], ["O", 0.5218, 0.6967, 0.7571], ["O", 0.8975, 0.192, 0.8743], ["O", 0.4906, 0.6837, 0.9518], ["O", 0.088, 0.9535, 0.4352], ["O", 0.5452, 0.5135, 0.4819], ["O", 0.3758, 0.8777, 0.9864], ["O", 0.3559, 0.1456, 0.6955], ["Zr", 0.7425, 0.1258, 0.8463], ["O", 0.6254, 0.1212, 0.4471], ["O", 0.3875, 0.0306, 0.89], ["O", 0.2037, 0.7094, 0.5971], ["Zr", 0.3524, 0.6121, 0.9102], ["O", 0.8576, 0.6963, 0.8947], ["O", 0.1199, 0.6196, 0.4463], ["O", 0.3013, 0.5033, 0.6421], ["Zr", 0.7271, 0.0646, 0.6478], ["O", 0.7452, 0.6932, 0.4784], ["Zr", 0.9367, 0.6044, 0.8468], ["O", 0.4247, 0.7748, 0.8326], ["Zr", 0.8138, 0.8561, 0.5146], ["Ta", 0.2475, 0.1009, 0.7424], ["O", 0.0529, 0.7722, 0.6615], ["O", 0.5434, 0.0645, 0.6325], ["O", 0.8712, 0.3777, 0.9868], ["O", 0.0834, 0.4093, 0.7955], ["O", 0.4417, 0.7354, 0.5594], ["O", 0.1469, 0.3814, 0.7008], ["Zr", 0.5062, 0.491, 0.6446], ["Zr", 0.176, 0.5091, 0.5953], ["O", 0.9024, 0.8917, 0.6229], ["O", 0.4395, 0.9693, 0.4618], ["O", 0.8654, 0.8572, 0.4432], ["O", 0.226, 0.9384, 0.8435], ["O", 0.8356, 0.0031, 0.6951], ["O", 0.2407, 0.1572, 0.4693], ["Ta", 0.2998, 0.8621, 0.5853], ["O", 0.7446, 0.3185, 0.476], ["O", 0.9298, 0.7618, 0.5462], ["O", 0.344, 0.9638, 0.5405], ["O", 0.6048, 0.984, 0.818], ["O", 0.1226, 0.9029, 0.5708], ["O", 0.2086, 0.0317, 0.9602], ["O", 0.6863, 0.8966, 0.5564], ["O", 0.3085, 0.4954, 0.7707], ["Zr", 0.755, 0.8857, 0.7967], ["O", 0.2576, 0.7617, 0.9151], ["O", 0.094, 0.6892, 0.8438], ["O", 0.1005, 0.1287, 0.6972], ["O", 0.1153, 0.3394, 0.6085], ["O", 0.4494, 0.2715, 0.9565], ["O", 0.7115, 0.5316, 0.9564], ["O", 0.5111, 0.5894, 0.8747], ["Ta", 0.5829, 0.7705, 0.7091], ["O", 0.8938, 0.7798, 0.8125], ["Zr", 0.6691, 0.6364, 0.9082], ["Zr", 0.2745, 0.9772, 0.4838], ["Ta", 0.7203, 0.447, 0.7979], ["O", 0.9166, 0.4278, 0.6634], ["O", 0.8078, 0.0025, 0.9537], ["Ta", 0.0274, 0.7819, 0.5969], ["O", 0.0958, 0.5971, 0.725], ["O", 0.833, 0.6614, 0.6647], ["O", 0.9685, 0.4545, 0.8869], ["O", 0.2952, 0.5199, 0.8508], ["O", 0.8126, 0.4654, 0.5587], ["O", 0.6686, 0.1894, 0.691], ["O", 0.2562, 0.2499, 0.772], ["Ta", 0.2481, 0.3705, 0.8181], ["Zr", 0.7699, 0.4862, 0.4989], ["O", 0.1557, 0.2813, 0.8645], ["Zr", 0.0379, 0.2718, 0.6585], ["Zr", 0.2033, 0.9287, 0.9073], ["O", 0.5543, 0.4743, 0.7952], ["O", 0.6936, 0.4275, 0.6423], ["O", 0.6878, 0.8113, 0.9242], ["O", 0.1877, 0.7883, 0.773]]}, "definitions": "The barrier for holes is the channel's valence edge less the insulator's, and that for electrons is the insulator's conduction edge less the channel's. By our own rule, the glass's valence edge passes over one filled level for every 20 anions, which in oxides usually puts it 0.2 to 0.7 eV under the highest, and with nitrogen can put it further. Its conduction edge passes over up to as many empty levels that are spread over fewer than ten atoms.", "run_times": ["r²SCAN and HSE06 on the channel's crystal in our DFT code (8 atoms): 26 s on 16 vCPUs (Intel Xeon).", "melt, quench and vibrations of the glass with PET-MAD, 6 runs (96 atoms): 2,016 to 2,925 s each on 4 vCPUs (AMD EPYC).", "r²SCAN relaxation of the glass in our DFT code, 6 runs (96 atoms): 234 to 653 s each on 16 vCPUs (AMD EPYC, Intel Xeon).", "levels of the glass in our DFT code, once with HSE06 and twice with dielectric-dependent PBE0, 6 runs (96 atoms): 194 to 673 s each on 16 vCPUs (AMD EPYC, Intel Xeon).", "melt and quench of the insulator on the channel with PET-MAD, 10 runs (216 atoms): 495 to 1,370 s each on 16 vCPUs (AMD EPYC, Intel Xeon).", "r²SCAN relaxation of the stack in our DFT code, 10 runs (216 atoms): 96 to 228 s each on 16 vCPUs (AMD EPYC, Intel Xeon)."]}